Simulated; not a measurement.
{"formula": "K3NaZr2Te6", "space_group": "C2/m", "property": "electric field gradients and quadrupole couplings", "method": {"name": "r²SCAN+rVV10", "program": "dft", "known_error": "In our tests on 74 crystals, 83 quadrupole couplings of various elements lay typically 10% from the measured ones, and within 25% four times in five, though small ones can be far off."}, "notes": ["The gradients are for atoms at rest. Vzz is the tensor's principal value of largest size. A coupling is the size of eQVzz/h, for the isotope's tabulated quadrupole moment Q (Stone, IAEA, INDC(NDS)-0833, 2021). A site's number counts its element's sites in the structure's order.", "Spin–orbit coupling is left out, which can move the gradients at and beside Te. In our tests it moved some heavy elements' by next to nothing, and Bi's in Bi₂Se₃ by over half.", "The remaining notes are on the crystal's structure and ground state.", "Without spin–orbit coupling, a narrow gap in r²SCAN+rVV10 of a compound of Sb, Te, Hg or Tl can be too wide as well as too narrow.", "With spin–orbit coupling a gap in r²SCAN+rVV10 is usually too narrow, so it needn't be nearer the real one than the gap without."], "structure": {"cell": {"a": 7.567, "b": 13.126, "c": 8.405, "beta": 107.47}, "sites": [["K", "2a", 0, 0, 0], ["K", "4g", 0, 0.3444, 0], ["Na", "2d", 0, 0.5, 0.5], ["Zr", "4h", 0, 0.169, 0.5], ["Te", "4i", 0.2093, 0, 0.7003], ["Te", "8j", 0.2511, 0.1795, 0.293]], "relaxed_in": "r²SCAN+rVV10", "starting_structure": "a calculated one from the Open Quantum Materials Database"}, "values": {"sites": {"K1": {"Vzz_1e21_V_per_m2": -1.72, "asymmetry": 0.04, "isotope": "39K", "quadrupole_coupling_size_MHz": 2.51, "highest_NQR_line_MHz": 1.25}, "K2": {"Vzz_1e21_V_per_m2": -1.2, "asymmetry": 0.48, "isotope": "39K", "quadrupole_coupling_size_MHz": 1.75, "highest_NQR_line_MHz": 0.908}, "Na": {"Vzz_1e21_V_per_m2": -0.111, "asymmetry": 0.13, "Vzz_axis": "towards a neighbouring Te", "isotope": "23Na", "quadrupole_coupling_size_MHz": 0.279, "highest_NQR_line_MHz": 0.14}, "Zr": {"Vzz_1e21_V_per_m2": -0.86, "asymmetry": 0.4, "isotope": "91Zr", "quadrupole_coupling_size_MHz": 3.66, "highest_NQR_line_MHz": 1.07}, "Te1": {"Vzz_1e21_V_per_m2": -6.77, "asymmetry": 0.34}, "Te2": {"Vzz_1e21_V_per_m2": -6.29, "asymmetry": 0.28}}}, "ground_state": {"method": "r²SCAN+rVV10", "program": "dft", "energy_above_hull_meV_per_atom": 0, "magnetic_order": "none"}, "run_times": {"this_property": ["r²SCAN+rVV10 single point with electric field gradients (12 atoms, 100 k-points): 14 s on 16 vCPUs (Intel Xeon)."]}}